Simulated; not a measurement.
{"formula": "MgIr2O6", "space_group": "P4_2/mnm", "property": "Mössbauer parameters", "of": {"nucleus": "193Ir"}, "method": {"name": "r²SCAN", "program": "dft", "known_error": "These runs use the DFT code's usual PAW data, as the ground state did."}, "notes": ["The hyperfine field rests on the calculated magnetic order, leaves out its orbital and dipolar parts, which can be as large, and isn't given as a value. It has hardly been tested at this nucleus, and may be several times off.", "Spin–orbit coupling is left out, which can move the gradients at and beside Ir. In our tests it moved some heavy elements' by next to nothing, and Bi's in Bi₂Se₃ by over half.", "The gradients are those of the magnetic state, whose order, uneven filling of the orbitals or slight distortion can give a site a gradient or an asymmetry that the structure's symmetry forbids.", "The gradient at Ir depends on how its open d shell is filled, which spin–orbit coupling, left out here, can change. In our tests on four salts of Fe with nearly degenerate d orbitals, the splittings were mostly 1.6 to 3 times too large.", "Where the asymmetry is near 1, the signs and Vzz's axis say little.", "The remaining notes are on the crystal's structure and ground state.", "Without a U, r²SCAN can turn an insulating oxide or halide with moments into a metal.", "The magnetic orders were compared without spin–orbit coupling, which is strong on Ir, and can change which is lowest.", "r²SCAN can give a metal moments that are too large, or that the real one lacks, and can choose the wrong order."], "caution": "The crystal's structure or ground state is in some doubt; see the notes after the results.", "structure": {"cell": {"a": 4.519, "c": 9.289}, "sites": [["Mg", "2a", 0, 0, 0], ["Ir", "4e", 0, 0, 0.3318], ["O", "4f", 0.3137, 0.3137, 0], ["O", "8j", 0.3008, 0.3008, 0.3306]], "relaxed_in": "r²SCAN", "starting_structure": "a guess, made by putting other elements into another crystal's structure, and relaxing or resizing it with learned potentials"}, "values": {"sites": {"Ir": {"isomer_shift_mm_per_s": 0.0, "quadrupole_splitting_mm_per_s": -3.3, "Vzz_1e21_V_per_m2": -18.9, "asymmetry": 0.92, "Vzz_axis": "along c", "contact_hyperfine_field_T": null}}}, "ground_state": {"method": "r²SCAN", "program": "dft", "energy_above_hull_meV_per_atom": 0, "magnetic_order": "antiferromagnetic"}, "notes_on_the_results": {"notes": ["The parameters are for atoms at rest. Velocities are for the γ ray of 73 keV. The splitting has the sign of eQVzz, for the ground level's tabulated quadrupole moment Q of +751 mb (Stone, IAEA, INDC(NDS)-0833, 2021).", "At Ir the calculation gives a contact hyperfine field of size 25.6 T.", "By Löwdin's projections in the DFT code, Ir's d orbitals hold 6.79 electrons, and dxy + dx²−y² − (dxz + dyz)/2 − dz² is −0.10, with z along the axis of Vzz. These counts move charge from anions to cations, so they compare only between sites with like neighbours, and to about 0.03 electron. A positive imbalance makes Vzz more positive, but uneven p orbitals, which aren't counted, often outweigh it.", "The isomer shift is against Ir metal, from the density at the nucleus by a straight line that is fitted to the measured shifts of 7 sites. So few sites make the known error itself unsure, and five of them are complex ions, which we calculated in salts of our own choice.", "The remaining notes are on the crystal's structure and ground state.", "By the formula's charges, its Ir has four 5d electrons, and in an octahedron spin–orbit coupling usually leaves such an ion with no moment (J = 0). So the real crystal may well have no moments on Ir, and no order of them. In our tests K₂OsBr₆ and Ba₂YIrO₆ kept their moments even with the coupling, though both are really non-magnetic (Warzanowski et al., doi:10.1103/PhysRevB.108.125120, 2023; and Hammerath et al., arXiv:1707.06027, 2017)."]}, "run_times": {"this_property": ["r²SCAN single point with electric field gradients (18 atoms, 968 k-points, spin-polarised): 4.7 min on 4 vCPUs (Intel Xeon).", "r²SCAN single point with electric field gradients on a coarser k-mesh as a check (18 atoms, 486 k-points, spin-polarised): 2.5 min on 4 vCPUs (Intel Xeon).", "r²SCAN single point (18 atoms, 486 k-points, spin-polarised): 61 s on 16 vCPUs (AMD EPYC).", "Together these used 45 vCPU-minutes."]}}